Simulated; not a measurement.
{"formula": "KMgTiCl6", "space_group": "C2/c", "property": "refractive index and optical absorption", "method": {"name": "r²SCAN+U+rVV10 by independent particles, moved to HSE06's gap, without excitons, local fields, phonons or spin–orbit coupling", "program": "dft", "known_error": "We have no test on magnets, and in our tests on 54 other crystals with direct gaps over 1.2 eV, it missed the refractive index measured below the gap by 3% on average."}, "notes": ["In a magnet one shift for all transitions is crude, and those within an ion's own shell, which colour many such crystals, are missing.", "The onsets share the error of HSE06's gap. In our tests on 44 magnetic insulators of 3d metals, HSE06 missed the measured gap, mostly an edge of absorption, by 0.7 eV on average, and was usually too wide.", "Coordinates of k are in the reciprocal axes of the conventional cell.", "The remaining notes are on the crystal's structure and ground state.", "The crystal's structure is within 0.1 Å of space group P-31c.", "In our tests on five chlorides and bromides, the gap in r²SCAN with a U was up to 1.5 eV too narrow.", "r²SCAN+U+rVV10 can choose the wrong magnetic order, or give one to a crystal that really has none.", "A U can give moments to a compound with one d electron that really has none, as it does the metal SrVO₃, and VO₂, whose ions really pair.", "With a U, an order of the d orbitals can distort a crystal far more than it really does."], "caution": "Some of these results are doubtful; see the notes after them.", "structure": {"cell": {"a": 6.419, "b": 11.102, "c": 13.423, "beta": 90.18}, "sites": [["K", "4a", 0, 0, 0], ["Mg", "4e", 0, 0.3298, 0.25], ["Ti", "4e", 0, 0.6657, 0.25], ["Cl", "8f", 0.1297, 0.4985, 0.8536], ["Cl", "8f", 0.1789, 0.1876, 0.8539], ["Cl", "8f", 0.1903, 0.184, 0.3558]], "relaxed_in": "r²SCAN+U+rVV10 (U = 1.4 eV on Ti)", "starting_structure": "a calculated one from the Alexandria database"}, "values": {"refractive_index_at_long_wavelengths": 1.7, "electronic_permittivity": 2.9, "refractive_index_at_589_nm": 1.74, "refractive_index_at_589_nm_by_polarisation": {"at 31° from c": 1.72, "at 31° from a": 1.74, "along b": 1.74}, "birefringence_at_long_wavelengths": 0.02, "birefringence_at_589_nm": 0.024, "abbe_number": 29, "onset_of_direct_absorption_at_1_per_μm_eV": 4.65, "onset_above_band_gap_eV": 1.88, "onset_of_direct_absorption_at_10_per_μm_eV": 4.79, "direct_absorption_at_589_nm_per_μm": 0, "efficiency_of_an_ideal_solar_cell_0.5_μm_thick_by_direct_absorption_percent": 1.5}, "ground_state": {"method": "r²SCAN+U+rVV10", "program": "dft", "energy_above_hull_meV_per_atom": 3, "magnetic_order": "ferromagnetic", "kind_of_order_is_decided_in_this_method": false}, "notes_on_the_results": {"notes": ["Every transition is moved up by 1.01 eV, which makes the least direct gap 2.78 eV, as in HSE06. That is also its band gap, to within 0.02 eV.", "The transition across r²SCAN+U+rVV10's least direct gap, at a point near k = (0.49, 0.04, 0.39), is forbidden or nearly so: its Kane energy 2|p|²/m is under 0.01 eV. No transition at that point up to 3.0 eV higher has a mean Kane energy of 1 eV.", "Direct absorption that is under 1 per μm, but can still matter in a thick piece, begins at the least direct gap of 2.78 eV.", "Some polarisation reaches 1 per μm at 2.97 eV, but from 3.06 to 4.10 eV none does, and only at 4.70 eV do they all. The first polarisation lies along b and the last at 5° from c, 90° apart. In between, the strongest absorption falls back to 0.00 per μm, at 3.31 eV.", "Up to 10 eV, the mean ε₂, smoothed by 0.1 eV, has peaks of 1.6 at 5.5 eV, 1.4 at 6.0 eV, 2.5 at 7.1 eV and 1.8 at 8.0 eV.", "Sunlight (AM1.5G) offers 3.3 mA/cm² above the band gap of 2.77 eV, of which a film 500 nm thick on a mirror, with no reflection at its front, absorbs 0.7. With only the radiative loss of a perfect absorber with that gap, a film's efficiency would be 1.5%.", "A weaker band lies below the main absorption, and the onset at 1 per μm may be either's.", "The remaining notes are on the crystal's structure and ground state.", "The crystal's relaxation began in space group P-31c with 18 atoms in the primitive cell, and didn't keep that symmetry.", "The magnetic order is undecided, since the lowest states are too close to rank with confidence."]}, "run_times": {"this_property": ["HSE06 single point with band energies (18 atoms, 24 k-points, bands at 5 k-points, spin-polarised): 1.7 min on 32 vCPUs (Intel Xeon).", "r²SCAN+U+rVV10 single point with independent-particle optics (18 atoms, 96 k-points, 48-point k-mesh for the optics, 170 bands, k·p interpolation between the k-points, spin-polarised): 98 s on 16 vCPUs (Intel Xeon).", "r²SCAN+U+rVV10 single point with independent-particle optics (18 atoms, 96 k-points, 1 k-point for the optics, 43 empty bands, spin-polarised): 32 s on 16 vCPUs (AMD EPYC).", "Together these used 90 vCPU-minutes."]}}